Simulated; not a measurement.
{"formula": "CaZn2Ge2", "space_group": "I4/mmm", "property": "Bader charges", "method": {"name": "r²SCAN, with Bader's analysis of the density", "program": "our DFT code", "known_error": "In our tests on over 100 crystals, our DFT code's and VASP's mean charges of an element differed by 0.01 e in the median, and by about 0.3 e at most, in perchlorates, where our DFT code's match a calculation with all the electrons."}, "notes": ["A Bader charge is not an oxidation state: in a salt it's usually smaller, and in an alloy it also counts how the atoms share the space.", "Our own script averages the atoms' charges, and gives any maximum of the density on a bond between two like atoms of a non-metal or metalloid to those atoms.", "Electrons between the atoms, as in an electride, count as an atom's unless the density has a maximum there.", "The remaining notes are on the crystal's structure and ground state.", "A real form can lie above another if it is made at high pressure or temperature. DFT can also misrank two forms, as r²SCAN puts rutile above anatase, and hcp Co above bcc."], "caution": "The crystal's structure or ground state is in some doubt; see the notes after the results.", "structure": {"cell": {"a": 4.257, "c": 10.584}, "sites": [["Ca", "2a", 0, 0, 0], ["Zn", "4d", 0, 0.5, 0.25], ["Ge", "4e", 0, 0, 0.3827]], "relaxed_in": "r²SCAN", "starting_structure": "a measured one from the Crystallography Open Database"}, "values": {"mean_charges_e": {"Ca": 1.42, "Zn": 0.14, "Ge": -0.85}, "mean_basin_volumes_Å3": {"Ca": 14.6, "Zn": 16.3, "Ge": 24.4}}, "ground_state": {"method": "r²SCAN", "program": "our DFT code", "energy_above_hull_meV_per_atom": 23, "magnetic_order": "none"}, "notes_on_the_results": {"notes": ["The remaining notes are on the crystal's structure and ground state.", "Another structure of this formula, one from Alexandria in space group P4/nmm, lies 6 meV per atom below the crystal."]}, "run_times": {"this_property": ["Our DFT code, r²SCAN single point with Bader charges (5 atoms, 864 k-points): 8 s on 4 vCPUs (AMD EPYC)."]}}